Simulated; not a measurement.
{"formula": "ZnNiGaO4", "space_group": "C2/c", "property": "magnetic ordering temperature, exchange couplings and magnons", "method": {"name": "r²SCAN+U (U = 2.4 eV on Ni) fit to collinear orders' energies, with a classical Monte Carlo", "program": "The DFT code and UppASD 6.0.2", "known_error": "On oxides and fluorides with a U it was mostly too low, and came within a quarter of the measured ordering temperature for 7 of 9 in our first test but only 1 of 11 in a second, where it gave 0.1 to 2 times the measured one, and it was far too high for a ferromagnetic iodide."}, "notes": ["These values belong to the calculated collinear order, which may well not be the real one, and another order would have others.", "The couplings are from the energies of collinear orders, with the relaxed crystal held. 18 runs were made, in cells of up to 56 atoms. The k-meshes have 36 to 72 points.", "The magnons are from linear spin-wave theory without anisotropy.", "The Curie–Weiss temperature is much rougher than an ordering temperature, and can have the wrong sign where couplings compete.", "A coupling's neighbours are the number of such pairs that an atom of its first site has, on average.", "With the same couplings, quantum spins S would have mean-field and Curie–Weiss temperatures (S + 1)/S times as large as these classical ones.", "With a U the couplings and magnons may still be too strong. Classical spins order too low, which can hide that in the temperature.", "The remaining notes are on the crystal's structure and ground state.", "In our tests on oxides, the gap in r²SCAN with a U missed measured ones by 0.5 eV on average, and was about as often too wide as too narrow.", "r²SCAN+U can choose the wrong magnetic order, or give one to a crystal that really has none.", "With a U, an order of the d orbitals can distort a crystal far more than it really does."], "caution": "The crystal's structure or ground state is in some doubt; see the notes after the results.", "structure": {"cell": {"a": 8.136, "b": 8.109, "c": 5.897, "beta": 133.43}, "sites": [["Zn", "4e", 0, 0.38, 0.25], ["Ni", "4c", 0.25, 0.25, 0], ["Ga", "4a", 0, 0, 0], ["O", "8f", 0.0126, 0.2402, 0.9914], ["O", "8f", 0.2262, 0.0154, 0.9675]], "relaxed_in": "r²SCAN+U (U = 2.4 eV on Ni)", "starting_structure": "a calculated one from the Alexandria database"}, "values": {"neel_temperature_K": 38, "mean_field_temperature_K": 47, "curie_weiss_temperature_K": 41, "model_keeps_the_order": true, "magnon_bandwidth_meV": 44, "fastest_magnon_speed_km_per_s": 4.0, "slowest_magnon_speed_km_per_s": 2.6, "mean_spins_with_what_they_induce_μB": {"Ni": 1.0}, "chief_couplings": [{"pair": "Ni–Ni", "distance_Å": 2.96, "neighbours": 2, "spins": "opposed", "J_meV": -0.09}, {"pair": "Ni–Ni", "distance_Å": 5.74, "neighbours": 2, "spins": "parallel", "J_meV": 0.21}, {"pair": "Ni–Ni", "distance_Å": 5.74, "neighbours": 2, "spins": "parallel", "J_meV": 0.11}, {"pair": "Ni–Ni", "distance_Å": 5.9, "neighbours": 4, "spins": "parallel", "J_meV": 1.61}, {"pair": "Ni–Ni", "distance_Å": 5.9, "neighbours": 2, "spins": "parallel", "J_meV": 0.89}, {"pair": "Ni–Ni", "distance_Å": 5.92, "neighbours": 2, "spins": "parallel", "J_meV": 1.24}, {"pair": "Ni–Ni", "distance_Å": 6.73, "neighbours": 2, "spins": "opposed", "J_meV": -0.29}]}, "ground_state": {"method": "r²SCAN+U", "program": "dft", "energy_above_hull_meV_per_atom": 2, "magnetic_order": "antiferromagnetic", "kind_of_order_is_decided_in_this_method": false}, "notes_on_the_results": {"notes": ["They are fitted to E = −Σ J e·e over pairs of unit vectors, so a positive J favours parallel spins. There are 10 couplings, out to 6.7 Å, which take in those of longer bonds. Of the couplings, 2 are too small to tell from none, and taken as none. The fit misses the energies by 0.08 meV per spin, where those energies span 11 meV per spin.", "All of one atom's couplings add up to: Ni +12.1 meV. In such a sum each counts as positive where it favours this order. In the model, parallel spins lie 0.77 meV per spin above this order, with the structure held.", "In the model this order is stable against every small turn, so no spiral, canting or other order lies lower.", "The remaining notes are on the crystal's structure and ground state.", "The crystal's relaxation began in space group Imma with 14 atoms in the primitive cell, and didn't keep that symmetry.", "The magnetic order is undecided, since the lowest states are too close to rank with confidence.", "The gap depends on the order: in r²SCAN+U and on the same k-points, another state, with a net moment of 1.0 μB per formula unit, has a gap that is 0.14 eV narrower.", "Against the structure on which the magnetic orders were first compared, the lowest one's relaxation strains the crystal by up to 3.0% and shifts atoms by up to 0.07 Å."]}, "run_times": {"this_property": ["r²SCAN+U single point, 18 runs (spin-polarised): from 21 s (28 atoms, 72 k-points) to 2.6 min (56 atoms, 36 k-points) on 16 vCPUs (AMD EPYC), summing to 16 min.", "UppASD, classical Heisenberg Monte Carlo temperature scan with the model's ground state and spin waves (4 spins and 32 couplings per cell, supercells of some thousands of spins): 16 s on 16 vCPUs (AMD EPYC).", "Together these used 4.4 vCPU-hours."]}}